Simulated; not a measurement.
{"formula": "Mg3CdS4", "space_group": "P-43m", "property": "surface energy and band edges", "of": {"face": "(2 1 1)", "terminations": ["MgCdS2, with Mg2S2 at 1.13 Å beneath it as cut", "Mg2S2, with MgCdS2 at 1.13 Å beneath it as cut"]}, "method": {"name": "r²SCAN on a slab", "program": "dft"}, "notes": ["The cut breaks 6.3 Mg–S (2.45 Å) and 3.8 Cd–S (2.54 Å) bonds per nm², for the two new faces together.", "The slab's two sides differ, so its energy and stress are their means, and any pair of numbers is in the order of the terminations.", "The slab is bare and stoichiometric. A learned potential (PET-OMat) chose its cut.", "The remaining notes are on the crystal's structure and ground state.", "The gap in r²SCAN is typically 20 to 30% too narrow, by our tests."], "caution": "Some of these results are doubtful; see the notes after them.", "values": {"mean_surface_energy_J_per_m2": null, "ionisation_energy_eV": null, "electron_affinity_eV": null}, "structure": {"cell": {"a": 5.714}, "sites": [["Mg", "3c", 0, 0.5, 0.5], ["Cd", "1a", 0, 0, 0], ["S", "4e", 0.2567, 0.2567, 0.2567]], "relaxed_in": "r²SCAN", "starting_structure": "a calculated one, made by putting other elements into a structure from the Materials Project or the Crystallography Open Database and relaxing it with the learned potential PET-OMat", "slab": {"atoms": 64, "thickness_A": 18.7, "surface_cell": {"a": 8.08, "b": 9.9, "gamma": 90.0}}}, "ground_state": {"method": "r²SCAN", "program": "dft", "energy_above_hull_meV_per_atom": 24, "magnetic_order": "none"}, "notes_on_the_results": {"notes": ["As cut, the slab has an electric field inside, from a polar cut or from charge that passes between its sides, and it wasn't relaxed. Another termination of this face needn't have one. Such a field tilts a slab's levels, and makes its energy depend on its thickness. So its figures are unreliable, and none is given as a value."], "on_the_method": {"known_error": "None applies, since it gives no value."}}, "run_times": {"this_property": ["The learned potential PET-OMat, first guess at the structure, which DFT may not use (8 atoms): 9 s on 4 vCPUs (AMD EPYC).", "The learned potential PET-OMat, screening and relaxations of candidate slabs, 4 runs (at most 128 atoms): from 47 s (1 face) to 4.8 min (9 faces) on 16 vCPUs, summing to 7.5 min.", "r²SCAN single point, 16 runs: from 15 s (40 atoms, 4 k-points, cell with vacuum) to 3.4 min (96 atoms, 21 k-points, cell with vacuum) on 16 vCPUs (AMD EPYC), summing to 18 min.", "r²SCAN single point, 7 runs: from 5 s (8 atoms, 72 k-points) to 72 s (8 atoms, 1,176 k-points) on 4 vCPUs, summing to 2.6 min.", "r²SCAN relaxation in a fixed cell (24 atoms, 6 k-points, cell with vacuum, 5 steps): 39 s on 4 vCPUs (Intel Xeon 6975P-C).", "r²SCAN relaxation in a fixed cell, 5 runs (cell with vacuum): from 19 s (40 atoms, 6 k-points, 4 steps) to 2.0 min (80 atoms, 4 k-points, 10 steps) on 16 vCPUs (AMD EPYC), summing to 5.9 min.", "r²SCAN single point with band energies, 3 runs (cell with vacuum): from 48 s (40 atoms, 12 k-points, bands at 22 k-points) to 3.7 min (112 atoms, 4 k-points, bands at 12 k-points) on 16 vCPUs (AMD EPYC), summing to 6.0 min.", "r²SCAN single point with band energies, 2 runs (8 atoms, bands at 1 k-point): 5 s (32 k-points) and 6 s (54 k-points) on 4 vCPUs (AMD EPYC).", "HSE06 single point with band energies (8 atoms, 32 k-points, bands at 1 k-point): 7 s on 16 vCPUs (AMD EPYC).", "HSE06 single point, 3 runs (cell with vacuum): from 45 s (24 atoms, 6 k-points) to 2.0 min (80 atoms, 2 k-points) on 16 vCPUs (AMD EPYC), summing to 4.0 min.", "Together these used 11 vCPU-hours.", "These runs were for 6 cuts of its faces together."]}}